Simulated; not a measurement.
{"formula": "GeS", "space_group": "Fm-3m", "property": "plasma frequency and Fermi velocity", "method": {"name": "r²SCAN", "program": "The DFT code and BoltzTraP2 26.3.1", "known_error": "In our tests on 28 metals, its plasma frequencies missed the measured ones by 13% in the median and were mostly too high, most of all in the magnets Fe and FeSn, at 1.7 and 2.6 times the measured."}, "caution": "Some of these results are doubtful; see the notes after them.", "values": {"plasma_frequency_eV": null, "rms_fermi_velocity_1e5_m_per_s": null, "resistivity_times_mean_free_path_1e-16_ohm_m2": null}, "structure": {"cell": {"a": 5.395}, "sites": [["Ge", "4a", 0, 0, 0], ["S", "4b", 0.5, 0.5, 0.5]], "relaxed_in": "r²SCAN", "starting_structure": "a calculated one from the Open Quantum Materials Database"}, "ground_state": {"method": "r²SCAN", "program": "dft", "energy_above_hull_meV_per_atom": 163, "magnetic_order": "none"}, "notes_on_the_results": {"notes": ["The sums over the Fermi surface are at 300 K, without spin–orbit coupling. The plasma frequency is Drude's, unscreened. All electrons are taken to have one mean free path λ, which isn't calculated. Correlations that make electrons heavier are left out. The figures below failed a check, so they are only a guide, and aren't given as values.", "The plasma frequency is 0.30 eV in all directions. The root-mean-square velocity is 4.70 × 10⁵ m/s. On their own k-mesh, these sums have 0.003 states per eV and atom at the Fermi level.", "The resistivity times λ is 2900 × 10⁻¹⁶ Ω m² in all directions. A product of over 999 isn't given as a value, since it is only rough, and the k-mesh's noise can make it far too low.", "With under 0.02 states per eV and atom at the Fermi level the sums are unsure, since the k-meshes may miss or misjudge such small pockets of carriers. The valence and conduction bands overlap by next to nothing, if at all, so the number of carriers depends strongly on the temperature.", "These figures fail our check of the slopes at some points, where the interpolated ones are about 8% too shallow.", "The remaining notes are on the crystal's structure and ground state.", "Another structure of this formula, a measured one (COD 2107064) in space group Pnma, whose strongest bonds, judged by their lengths, form layers, lies 119 meV per atom below the crystal.", "The ground state's bands, in r²SCAN, touch or overlap only slightly, and that functional can close a real gap."]}, "run_times": {"this_property": ["r²SCAN single point with band energies, 11 runs (2 atoms, 8×8×8 k-mesh): from 5 s (bands at 72 k-points) to 11 s (bands at 2,769 k-points) on 4 vCPUs, summing to 69 s.", "r²SCAN single point with band energies, 5 runs (2 atoms, 8×8×8 k-mesh): from 8 s (bands at 3,732 k-points) to 10 s (bands at 5,236 k-points) on 16 vCPUs (AMD EPYC), summing to 43 s.", "BoltzTraP2, band interpolation and Boltzmann transport, 5 runs (2 atoms, 2 bands): from 5 s (72 irreducible k-points) to 1.8 min (2,769 irreducible k-points) on 4 vCPUs (AMD EPYC), summing to 2.4 min.", "BoltzTraP2, band interpolation and Boltzmann transport, 2 runs (2 atoms, 2 bands): 9.9 min (7,464 irreducible k-points) and 38 min (15,709 irreducible k-points) on 32 vCPUs.", "Together these used 26 vCPU-hours."]}}